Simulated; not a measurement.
{"formula": "Ti4V2Zn3C3", "space_group": "C2/c", "property": "plasma frequency and Fermi velocity", "method": {"name": "r²SCAN", "program": "The DFT code and BoltzTraP2 26.3.1", "known_error": "In our tests on 28 metals, its plasma frequencies missed the measured ones by 13% in the median and were mostly too high, most of all in the magnets Fe and FeSn, at 1.7 and 2.6 times the measured."}, "notes": ["BoltzTraP2 interpolated the bands from 4016 irreducible k-points. The sums over the Fermi surface are at 300 K, without spin–orbit coupling. The plasma frequency is Drude's, unscreened. All electrons are taken to have one mean free path λ, which isn't calculated. Correlations that make electrons heavier are left out."], "structure": {"cell": {"a": 9.036, "b": 5.217, "c": 13.558, "beta": 103.08}, "sites": [["Ti", "8f", 0.1139, 0.0791, 0.0895], ["Ti", "8f", 0.2174, 0.0855, 0.4105], ["V", "8f", 0.0594, 0.4148, 0.9239], ["Zn", "4e", 0, 0.8724, 0.25], ["Zn", "8f", 0.1442, 0.4387, 0.2492], ["C", "4c", 0.25, 0.25, 0], ["C", "8f", 0.0823, 0.2533, 0.5]], "relaxed_in": "r²SCAN", "starting_structure": "a calculated one from the Open Quantum Materials Database"}, "values": {"plasma_frequency_eV": 2.71, "rms_fermi_velocity_1e5_m_per_s": 2.8, "resistivity_times_mean_free_path_1e-16_ohm_m2": 19.7, "lowest_plasma_frequency_eV": 2.2, "highest_plasma_frequency_eV": 3.0, "resistivity_times_mean_free_path_along_best_axis_1e-16_ohm_m2": 16.4, "resistivity_times_mean_free_path_along_worst_axis_1e-16_ohm_m2": 28.7}, "ground_state": {"method": "r²SCAN", "program": "dft", "energy_above_hull_meV_per_atom": 39, "magnetic_order": "none"}, "notes_on_the_results": {"notes": ["The plasma frequency is 3.00 eV at 2° from a, 2.85 along b and 2.20 at 2° from the normal to the ab plane, with a root mean square of 2.71. On their own k-mesh, these sums have 0.47 states per eV and atom at the Fermi level.", "The resistivity times λ is 16.4 × 10⁻¹⁶ Ω m² along a, 17.8 along b and 28.7 normal to the ab plane, with a harmonic mean of 19.7."]}, "run_times": {"this_property": ["r²SCAN single point with band energies, 13 runs (24 atoms, 160 k-points): from 24 s (bands at 70 k-points) to 4.2 min (bands at 1,004 k-points) on 16 vCPUs, summing to 22 min.", "BoltzTraP2, band interpolation and Boltzmann transport, 4 runs (24 atoms, 9 bands): from 3 s (70 irreducible k-points) to 11 s (1,469 irreducible k-points) on 4 vCPUs (AMD EPYC), summing to 21 s.", "BoltzTraP2, band interpolation and Boltzmann transport (24 atoms, 9 bands, 4,016 irreducible k-points): 49 s on 32 vCPUs (AMD EPYC).", "Together these used 6.2 vCPU-hours."]}}